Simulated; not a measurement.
{"formula": "InNpI6", "space_group": "C2", "property": "Bader charges", "method": {"name": "r²SCAN+rVV10, with Bader's analysis of the density", "program": "our DFT code", "known_error": "In our tests on over 100 crystals, our DFT code's and VASP's mean charges of an element differed by 0.01 e in the median, and by about 0.3 e at most, in perchlorates, where our DFT code's match a calculation with all the electrons."}, "notes": ["A Bader charge is not an oxidation state: in a salt it's usually smaller, and in an alloy it also counts how the atoms share the space.", "Our own script averages the atoms' charges, and gives any maximum of the density on a bond between two like atoms of a non-metal or metalloid to those atoms.", "The values leave out spin–orbit coupling.", "The remaining notes are on the crystal's structure and ground state.", "A partly filled 5f shell has several states in r²SCAN, and a calculation can end in one that is up to 0.1 eV per atom above the lowest, with another gap and another ranking of the magnetic orders.", "The ground state's moments on neptunium are the spins alone, without the orbital moments that spin–orbit coupling brings. The real moments on neptunium, and their order, may be quite different, or they may vanish.", "r²SCAN puts the filled 5f levels of neptunium too high and the empty ones too low, so the real gap may be much wider than r²SCAN's, as it was by 1.5 to 2 eV in our tests of three dioxides.", "With spin–orbit coupling a gap in r²SCAN+rVV10 is usually too narrow, so it needn't be nearer the real one than the gap without.", "r²SCAN+rVV10 can choose the wrong magnetic order, or give one to a crystal that really has none."], "caution": "The crystal's structure or ground state is in some doubt; see the notes after the results.", "structure": {"cell": {"a": 7.48, "b": 13.081, "c": 7.348, "beta": 109.66}, "sites": [["In", "2a", 0, 0, 0], ["Np", "2a", 0, 0.3325, 0], ["I", "4c", 0.2402, 0.1576, 0.254], ["I", "4c", 0.2378, 1.0025, 0.7546], ["I", "4c", 0.2392, 0.842, 0.253]], "relaxed_in": "r²SCAN+rVV10", "starting_structure": "a calculated one from the Open Quantum Materials Database"}, "values": {"mean_charges_e": {"In": 1.22, "Np": 1.82, "I": -0.51}, "mean_basin_volumes_Å3": {"In": 17.8, "Np": 23.2, "I": 49.1}}, "ground_state": {"method": "r²SCAN+rVV10", "program": "our DFT code", "energy_above_hull_meV_per_atom": 25, "magnetic_order": "antiferromagnetic"}, "notes_on_the_results": {"notes": ["The remaining notes are on the crystal's structure and ground state.", "In its magnetic order, a distortion strains the crystal by up to 0.7% and shifts atoms by up to 0.03 Å, which is averaged out in the structure that is given."]}, "run_times": {"this_property": ["Our DFT code, r²SCAN+rVV10 single point with Bader charges (16 atoms, 96 k-points, spin-polarised): 10 min on 16 vCPUs (Intel Xeon)."]}}